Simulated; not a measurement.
{"formula": "TiPd", "space_group": "Pmma", "property": "relaxed structure and ground state", "method": {"name": "PBE", "program": "VASP 6.6.1", "in_general": "The crystal is relaxed with density functional theory in VASP, a plane-wave PAW code, using PBE, a GGA functional, with spin. DFT starts from a learned potential's guess (PET-MAD or PET-OMat) where that lies near the starting structure, and from the starting structure too where the guess goes far. A few collinear magnetic orders are tried wherever a moment survives, and the relaxation keeps the starting symmetry unless such an order lowers it. All this is at 0 K, for perfectly ordered crystals, without zero-point energy, spin–orbit coupling, a Hubbard U or long-range dispersion forces. VASP gives the energies, forces and stresses, and our own optimiser moves the atoms and the cell, with the stress corrected for the finite cutoff."}, "values": {"volume_Å3_per_atom": 15.74, "density_g_per_cm3": 8.14, "formation_energy_eV_per_atom": -0.545, "band_gap_eV": 0.0, "magnetic_order": "none"}, "structure": {"cell": {"a": 4.594, "b": 2.798, "c": 4.898}, "sites": [["Ti", "2e", 0.25, 0, 0.2028], ["Pd", "2f", 0.25, 0.5, 0.6882]], "relaxed_in": "PBE", "starting_structure": "a calculated one from the Materials Project", "before_relaxation": {"space_group": "Pmma", "cell": {"a": 4.57, "b": 2.775, "c": 4.876}, "sites": [["Ti", "2e", 0.25, 0, 0.2025], ["Pd", "2f", 0.25, 0.5, 0.6866]]}}, "notes_on_the_results": {"notes": ["Relaxed TiPd: space group Pmma, 4 atoms in the primitive cell, 15.74 Å³ per atom, 8.14 g/cm³", "Neighbours: Ti has 8 Pd (4 at 2.74, 2 at 2.76 and 2 at 2.88 Å) and 4 Ti (2 at 2.80 and 2 at 3.04 Å) [anticuboctahedron]. Pd has 8 Ti (4 at 2.74, 2 at 2.76 and 2 at 2.88 Å) and 4 Pd (2 at 2.80 and 2 at 2.95 Å) [anticuboctahedron].", "Formation energy: −0.545 eV per atom, from hcp Ti (space group P6_3/mmc) and fcc Pd (space group Fm-3m, ferromagnetic in PBE, unlike the real metal).", "Magnetism: no moments. No lower state came from starting with parallel or opposed spins. The first, coarse run had moments, which died in the relaxation.", "Band gap (PBE): none, so it is a metal. The density of states at the Fermi level, averaged over about 0.1 eV, is 1.17 per eV per atom."]}, "run_times": {"this_calculation": ["VASP, PBE single point, 9 runs (light settings): from 19 s (4 atoms, 360 k-points) to 90 s (8 atoms, 192 k-points, spin-polarised) on 16 vCPUs, summing to 6.0 min.", "The learned potential PET-OMat, finite-difference Hessian to precondition DFT's relaxation, 3 runs (4 atoms): 8 to 10 s each on 4 vCPUs (AMD EPYC), summing to 26 s.", "VASP, PBE relaxation, 3 runs (4 atoms, 2 steps): from 87 s (320 k-points, spin-polarised) to 2.0 min (1,728 k-points) on 16 vCPUs, summing to 4.9 min.", "VASP, PBE single point with band energies (4 atoms, 672 k-points, bands at 307 k-points): 59 s on 16 vCPUs (Intel Xeon).", "Together these used 3.2 vCPU-hours."]}}